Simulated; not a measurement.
{"formula": "HfNb3Al2C2", "space_group": "P3m1", "property": "optical response and colour of a metal", "method": {"name": "r²SCAN", "program": "dft", "known_error": "In our tests on 21 metals, its reflectance near 633 nm missed the measured one by 4 percentage points in the median, but by 19 to 28 in copper, TiN and AuAl₂, and in an earlier test by 38 in VN."}, "notes": ["The spectrum is that of independent particles, without local fields or spin–orbit coupling. The free electrons' damping isn't calculated, but taken as 0.1 eV. The transitions between bands are smeared by 0.1 eV, and their lifetimes, which would smooth peaks and dips, are left out.", "A reflectance is a flat surface's at normal incidence, and the colour is that of its mirror reflection in daylight. They and ε are means over polarisations. The film is free-standing and has that mean ε, and the sunlight is AM1.5G. The sphere is far smaller than the wavelength, and a value for a range is a mean over photon energy.", "The lowest plasmon is taken as the first energy at which ε₁ rises through zero with an ε₂ under 2, or under 5 if that zero is sharp. The strongest peak of energy loss can lie far higher. Over 8 eV ε₁ often grazes zero, so the plasmon can be many eV wide, and another zero could have counted. Its energy hasn't been tested against measurement."], "values": {"unscreened_plasma_energy_of_free_electrons_eV": 3.68, "least_unscreened_plasma_energy_over_polarisations_eV": 2.16, "polarisation_of_plasmon_and_onset": "across c", "lowest_plasmon_eV": 19.11, "interband_onset_eV": null, "reflectance_percent": {"450 nm": 46, "550 nm": 44, "633 nm": 47, "650 nm": 48}, "permittivity_at_633_nm": {"ε1": 4.5, "ε2": 17}, "interband_ε2": {"0.5 eV": 52, "0.75 eV": 25, "1 eV": 25, "1.25 eV": 26, "1.5 eV": 22, "2 eV": 16, "3 eV": 17, "5 eV": 11}, "colour_CIELAB": {"L*": 73, "a*": 2, "b*": -1, "C*": 3}, "sunlight_absorbed_by_an_opaque_piece_percent": 48, "daylight_through_a_10_nm_film_percent": 28, "width_of_hyperbolic_range_eV": 0.0, "absorption_of_a_small_sphere_in_water_um2_per_um3": {"400 to 700 nm": 12, "700 to 1350 nm": 5.2}, "mean_interband_ε2_from_800_to_2500_nm": 28}, "structure": {"cell": {"a": 3.135, "c": 14.084}, "sites": [["Hf", "1a", 0, 0, 0], ["Nb", "1a", 0, 0, 0.3264], ["Nb", "1b", "1/3", "2/3", 0.502], ["Nb", "1b", "1/3", "2/3", 0.819], ["Al", "1a", 0, 0, 0.6601], ["Al", "1b", "1/3", "2/3", 0.1682], ["C", "1c", "2/3", "1/3", 0.414], ["C", "1c", "2/3", "1/3", 0.9072]], "relaxed_in": "r²SCAN", "starting_structure": "a calculated one, made by putting other elements into a structure from the Materials Project or the Crystallography Open Database and relaxing it with the learned potential PET-OMat"}, "ground_state": {"method": "r²SCAN", "program": "dft", "energy_above_hull_meV_per_atom": 45, "magnetic_order": "none"}, "notes_on_the_results": {"notes": ["The free electrons' plasma energy is 3.68 eV (4.2 across c and 2.2 along c). The plasmon is given for light polarised across c, where the crystal conducts best. That polarisation's ε₁ first rises through zero at 0.91 eV, but with an ε₂ of 31 that is too damped to count as a plasmon. The lowest zero that is sharp, or has little loss, is the plasmon at 19.11 eV.", "For light polarised across c, the ε₂ of the transitions between bands is already over 1 at 0.3 eV, the lowest energy that is looked at, so no onset is given. A clear window, in which it stays under 1 just above the plasmon, is looked for only where the plasmon lies under 5 eV.", "The absorption of a small sphere of it in water has no strong, clear peak between 0.5 and 5 eV, but rises to 41 μm² per μm³ by 5 eV. The sphere's plasmon needs ε₁ near −3.5 and a small ε₂.", "From 5.37 eV to 6.53 eV, ε₁ is negative for one polarisation and positive for another, and that is the widest of several such stretches. But to count as hyperbolic it has to be larger in size than ε₂ in both, and no such range is 0.05 eV wide. Within that stretch it comes nearest at 5.68 eV, where ε is −1.8 + 11i across c and 1.9 + 12i along c."]}, "run_times": {"this_property": ["r²SCAN single point with independent-particle optics (8 atoms, 576 k-points, 98 bands, k·p interpolation between the k-points): 70 s on 4 vCPUs (AMD EPYC)."]}}